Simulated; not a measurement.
{"formula": "RuPt8", "space_group": "I4/mmm", "property": "relaxed structure and formation energy", "method": {"name": "r²SCAN", "program": "dft", "known_error": "On alloys and other crystals with few anions or none in our tests, it missed measured formation enthalpies by 0.05 eV per atom and volumes by 1.5% on average. Its competing phases and elements may have used any of our builds. Put on one zero, their energies agreed within 0.13 meV per atom in nine of ten, but about one magnetic run in fifty ended in another state."}, "notes": ["A learned potential took the relaxation's first steps, and DFT finished it. No distortion of lower symmetry was looked for, except any that an order of spins or orbitals brings, so the crystal may be unstable against one.", "The values with spin–orbit coupling rest on a further run, with no atom moved and the spins started along c. All the others leave it out.", "The hull is built from a list of measured and predicted phases of these elements, in the same method. Most of those were relaxed by a learned potential and then loosely by DFT, which in a few left the potential's cell as it was.", "In our tests the cohesive energies of 22 transition metals missed by 0.4 eV per atom on average, and a compound carries its elements' errors in proportion.", "The states at the Fermi level are averaged over about 0.1 eV.", "A label such as Pt1 counts that element's sites, in the structure's order.", "The formation energy is relative to hcp Ru and fcc Pt.", "Our list of phases has no other structure of this formula, so none was compared.", "The magnetic orders were compared without spin–orbit coupling, which is strong on Ru, and can change which is lowest.", "r²SCAN can give a metal moments that are too large, or that the real one lacks, and can choose the wrong order."], "caution": "Some of these results are doubtful; see the notes after them.", "structure": {"cell": {"a": 8.353, "c": 3.937}, "sites": [["Ru", "2a", 0, 0, 0], ["Pt", "8h", 0.3364, 0.3364, 0], ["Pt", "8i", 0.3307, 0, 0]], "relaxed_in": "r²SCAN", "before_relaxation": {"source": "a calculated one, made by putting other elements into a structure from the Materials Project or the Crystallography Open Database and relaxing it with the learned potential PET-OMat", "space_group": "I4/mmm", "cell": {"a": 8.404, "c": 3.928}, "sites": [["Ru", "2a", 0, 0, 0], ["Pt", "8h", 0.3364, 0.3364, 0], ["Pt", "8i", 0.3301, 0, 0]]}}, "values": {"formation_energy_eV_per_atom": -0.009, "energy_above_hull_meV_per_atom": 0, "cohesive_energy_eV_per_atom": 5.76, "band_gap_eV": 0.0, "states_at_fermi_level_per_eV_per_atom": 0.92, "unenhanced_sommerfeld_coefficient_mJ_per_K2_per_mol_of_atoms": 2.17, "density_g_per_cm3": 20.09, "volume_Å3_per_atom": 15.26, "magnetic_order": "ferromagnetic", "kind_of_order_is_decided_in_this_method": true, "net_moment_μB_per_formula_unit": 5.55, "formation_energy_with_spin_orbit_eV_per_atom": -0.007, "band_gap_with_spin_orbit_eV": 0.0, "states_at_fermi_level_with_spin_orbit_per_eV_per_atom": 1.09, "dimensions_of_bonding": 3, "is_polar": false, "nearest_neighbours_Å": {"Pt–Pt": 2.73, "Ru–Pt": 2.76}, "neighbours": {"Ru": "12 Pt at 2.76 Å [cuboctahedron]", "Pt1": "10 Pt at 2.73 to 2.84 Å and 2 Ru at 2.76 Å [cuboctahedron]", "Pt2": "1 Ru at 2.76 Å and 11 Pt (4 at 2.77, 6 at 2.81 and 1 at 2.83 Å) [cuboctahedron]"}, "shortest_distances_of_other_pairs_Å": {"Ru–Ru": 3.94}, "lowest_mixture_of_other_formulas": [{"formula": "Pt", "share_of_atoms": 0.778}, {"formula": "RuPt", "space_group": "P4/nmm", "share_of_atoms": 0.222, "formation_energy_eV_per_atom": -0.037, "structure_is_from": "Alexandria"}], "energy_above_that_mixture_meV_per_atom": -1}, "notes_on_the_results": {"notes": ["The relaxed crystal is itself among the listed phases, one from Alexandria.", "Spin–orbit coupling's change in the states at the Fermi level is so large that it may come from a sharp peak in the density of states, and is then unreliable."]}, "run_times": {"relaxation_and_ground_state": ["The learned potential PET-MAD, first guess at the structure, which DFT may not use (9 atoms): 15 s on 4 vCPUs (AMD EPYC).", "r²SCAN single point, 10 runs: from 5 s (9 atoms, 81 k-points, spin-polarised) to 2.5 min (36 atoms, 80 k-points, spin-polarised, light settings) on 4 vCPUs, summing to 7.4 min.", "r²SCAN relaxation, 3 runs (spin-polarised): from 21 s (9 atoms, 320 k-points, 5 steps) to 61 s (9 atoms, 648 k-points, 4 steps) on 4 vCPUs, summing to 2.2 min.", "r²SCAN relaxation (18 atoms, 324 k-points, spin-polarised, 4 steps): 4 s on one H100 GPU.", "r²SCAN single point (9 atoms, 320 k-points, spin-polarised, light settings): 1.8 min on 4 vCPUs (AMD EPYC 7R43).", "r²SCAN single point with band energies (9 atoms, 648 k-points, bands at 159 k-points, spin-polarised): 54 s on 4 vCPUs (AMD EPYC).", "r²SCAN single point with density of states (9 atoms, 192 k-points, 1,536-point k-mesh for the density of states, spin-polarised): 25 s on 4 vCPUs (AMD EPYC 9R45).", "r²SCAN+SOC single point with density of states (9 atoms, 192 k-points, 1,536-point k-mesh for the density of states): 11 min on 4 vCPUs (Intel Xeon 6975P-C).", "Together these used 97 vCPU-minutes and 4 s of an H100."]}}